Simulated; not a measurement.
{"formula": "Co2(AsO4)(OH)", "space_group": "Pnnm", "property": "a calculation that gave no result", "of": {"calculation": "magnetocrystalline anisotropy", "settings": {"functional": "r2SCAN", "self-consistent": false}}, "method": {"name": "magnetocrystalline anisotropy, for the crystal as relaxed in r²SCAN+U (U = 2.3 eV on Co)", "program": "dft"}, "notes": ["The remaining notes are on the crystal's structure and ground state.", "In our tests on oxides, the gap in r²SCAN with a U missed measured ones by 0.5 eV on average, and was about as often too wide as too narrow.", "r²SCAN+U can choose the wrong magnetic order, or give one to a crystal that really has none."], "structure": {"cell": {"a": 8.323, "b": 8.546, "c": 6.097}, "sites": [["Co", "4e", 0, 0, 0.2461], ["Co", "4g", 0.1375, 0.3729, 0], ["H", "4g", 0.2162, 0.0883, 0], ["As", "4g", 0.2486, 0.7464, 0], ["O", "4g", 0.1025, 0.6091, 0], ["O", "4g", 0.1079, 0.1286, 0], ["O", "4g", 0.4238, 0.6454, 0], ["O", "8h", 0.2294, 0.8634, 0.2228]], "relaxed_in": "r²SCAN+U (U = 2.3 eV on Co)", "starting_structure": "a measured one from the Crystallography Open Database"}, "ground_state": {"method": "r²SCAN+U", "program": "dft", "energy_above_hull_meV_per_atom": 0, "magnetic_order": "antiferromagnetic"}, "notes_on_the_results": {"notes": ["The anisotropy is not settled, since the spins' response to spin–orbit coupling comes out unstable. An unstable response may be the method's fault, or the calculated collinear order may be no minimum."]}, "run_times": {"this_calculation": ["r²SCAN single point with force-theorem magnetic anisotropy, stopped by an error, 3 runs (36 atoms, 36 k-points, spin-polarised): 71 s to 2.8 min each on 16 vCPUs, summing to 5.6 min."]}}